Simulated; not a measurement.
{"formula": "Ca3ScNi8", "space_group": "R3m", "property": "electric field gradients and quadrupole couplings", "method": {"name": "r²SCAN", "program": "our DFT code", "known_error": "In our tests on 74 crystals, none a known magnet or with a U, 83 quadrupole couplings lay typically 10% from the measured ones, but small ones can be far off, and in four salts with nearly degenerate d orbitals Fe's Mössbauer splittings were mostly 1.6 to 3 times too large."}, "notes": ["The gradients are for atoms at rest. Vzz is the tensor's principal value of largest size. A coupling is the size of eQVzz/h, for the isotope's tabulated quadrupole moment Q (Stone, IAEA, INDC(NDS)-0833, 2021). A site's number counts its element's sites in the structure's order.", "The gradient at Ni1, Ni2, Ni3 and Ni4 is less sure than the known error says. In our repeats of gradients over 0.3 × 10²¹ V/m² that passed our other checks, our DFT code's and VASP's sizes differed by over a quarter at 17 of 48 sites of Ni and 12 of 44 of Ir, against 4% of all others.", "The gradients are those of the magnetic state, whose order, uneven filling of the orbitals or slight distortion can give a site a gradient or an asymmetry that the structure's symmetry forbids. Where it makes a site's atoms differ, the largest is given. An NQR line leaves out the hyperfine field of that order, which would split it."], "caution": "The crystal's structure or ground state is in some doubt; see the notes after the results.", "values": {"sites": {"Ca1": {"Vzz_1e21_V_per_m2": 0.86, "asymmetry": 0.0, "isotope": "43Ca", "quadrupole_coupling_size_MHz": 0.845, "highest_NQR_line_MHz": 0.181}, "Ca2": {"Vzz_1e21_V_per_m2": -0.11, "asymmetry": 0.0, "isotope": "43Ca", "quadrupole_coupling_size_MHz": 0.11, "highest_NQR_line_MHz": 0.024}, "Ca3": {"Vzz_1e21_V_per_m2": -0.8, "asymmetry": 0.0, "isotope": "43Ca", "quadrupole_coupling_size_MHz": 0.791, "highest_NQR_line_MHz": 0.17}, "Sc": {"Vzz_1e21_V_per_m2": -0.04, "asymmetry": 0.0, "Vzz_axis": "along c (towards a neighbouring Ca)", "isotope": "45Sc", "quadrupole_coupling_size_MHz": 0.236, "highest_NQR_line_MHz": 0.05}, "Ni1": {"Vzz_1e21_V_per_m2": -2.0, "asymmetry": 0.0, "isotope": "61Ni", "quadrupole_coupling_size_MHz": 7.85, "highest_NQR_line_MHz": 3.93}, "Ni2": {"Vzz_1e21_V_per_m2": -3.31, "asymmetry": 0.0, "isotope": "61Ni", "quadrupole_coupling_size_MHz": 13.0, "highest_NQR_line_MHz": 6.49}, "Ni3": {"Vzz_1e21_V_per_m2": -2.95, "asymmetry": 0.07, "isotope": "61Ni", "quadrupole_coupling_size_MHz": 11.6, "highest_NQR_line_MHz": 5.79}, "Ni4": {"Vzz_1e21_V_per_m2": -2.41, "asymmetry": 0.04, "isotope": "61Ni", "quadrupole_coupling_size_MHz": 9.46, "highest_NQR_line_MHz": 4.73}}}, "structure": {"cell": {"a": 4.985, "c": 24.406}, "sites": [["Ca", "3a", 0, 0, 0], ["Ca", "3a", 0, 0, 0.1249], ["Ca", "3a", 0, 0, 0.4989], ["Sc", "3a", 0, 0, 0.6241], ["Ni", "3a", 0, 0, 0.3114], ["Ni", "3a", 0, 0, 0.8119], ["Ni", "9b", 0.1649, 0.8351, 0.8979], ["Ni", "9b", 0.1693, 0.8307, 0.3924]], "relaxed_in": "r²SCAN", "starting_structure": "a calculated one from the Alexandria database"}, "ground_state": {"method": "r²SCAN", "program": "our DFT code", "energy_above_hull_meV_per_atom": 25, "magnetic_order": "ferromagnetic", "kind_of_order_is_decided_in_this_method": false}, "notes_on_the_results": {"notes": ["At Ca1, Ca2, Ca3, Ni1, Ni2, Ni3 and Ni4, a coarser mesh of k-points may change the gradient by up to a quarter, or by 0.04 × 10²¹ V/m² where it is small.", "The remaining notes are on the crystal's structure and ground state.", "The magnetic order is undecided, since the lowest states are too close to rank with confidence. DFT often gives a metal weak moments that the real one lacks, so this one's may not be real."]}, "run_times": {"this_property": ["Our DFT code, r²SCAN single point with electric field gradients, 2 runs (12 atoms, spin-polarised): 63 s (500 k-points) and 1.8 min (1,323 k-points) on 16 vCPUs (AMD EPYC)."]}}